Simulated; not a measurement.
{"formula": "Sr8Zn2Ga", "space_group": "C2/m", "property": "magnetic moments under pressure", "method": {"name": "r²SCAN, from cells of slightly less and more volume with the shape and atoms relaxed, at 0 K", "program": "dft", "known_error": "In our tests of r²SCAN on three strongly magnetic metals, the net moment's fall with pressure was within 12% of the measured one in two of them, but three times too small in YFe₂, and in 29 crystals whose d ln m/d ln V was 1 or more, another meta-GGA found no magnetic order in half, and typically differed by a factor of two in the rest."}, "notes": ["The remaining notes are on the crystal's structure and ground state.", "r²SCAN can give a metal moments that are too large, or that the real one lacks, and can choose the wrong order."], "values": {"log_moment_slope_with_log_volume": 0.92, "hydrostatic_bulk_modulus_GPa": 17.0}, "structure": {"cell": {"a": 20.482, "b": 5.702, "c": 7.814, "beta": 106.42}, "sites": [["Sr", "4i", 0.0909, 0, 0.4353], ["Sr", "4i", 0.1661, 0, 0.9698], ["Sr", "4i", 0.292, 0, 0.6742], ["Sr", "4i", 0.4647, 0, 0.1977], ["Zn", "4i", 0.3137, 0, 0.2821], ["Ga", "2a", 0, 0, 0]], "relaxed_in": "r²SCAN", "starting_structure": "a calculated one from the Alexandria database"}, "ground_state": {"method": "r²SCAN", "program": "dft", "energy_above_hull_meV_per_atom": 50, "magnetic_order": "ferromagnetic"}, "notes_on_the_results": {"notes": ["With 2% less and more volume (steps of 0.02 in ln V), and the shape and atoms relaxed, in the same magnetic order, the pressure changes by +0.35 and −0.33 GPa, which is a bulk modulus of 17.0 GPa. Each 1% of volume changes a by 0.45%, b by 0.27% and c by 0.22%, and the angles too.", "The integral of the spin density's size, which is 0.35 μB per atom, changes by −2.02% when squeezed and by +1.65% when stretched, so d ln m/d ln V is 0.92. The net moment changes by −0.005 and +0.004 μB per formula unit."]}, "run_times": {"this_property": ["r²SCAN relaxation in a fixed cell, 7 runs (11 atoms, 200 k-points, spin-polarised): from 64 s (2 steps) to 2.4 min (3 steps) on 16 vCPUs (Intel Xeon), summing to 13 min."]}}